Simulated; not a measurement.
{"formula": "BaFeMo2O8", "space_group": "C2/m", "property": "lattice thermal conductivity", "of": {"temperature_K": 300}, "method": {"name": "harmonic phonons by finite displacements in r²SCAN+U", "program": "Our DFT code for the forces and phonopy 4.13 for the interpolation, with our own scripts for the force constants and sums", "known_error": "In our tests of r²SCAN, 11 of 136 crystals with a measured structure had an imaginary mode, and in 7 crystals whose lowest mode was at 20i to 73i cm⁻¹, VASP's lay within 9 cm⁻¹ of it."}, "notes": ["Wavevectors q are in the reciprocal axes of the conventional cell.", "The remaining notes are on the crystal's structure and ground state.", "In our tests on oxides, the gap in r²SCAN with a U missed measured ones by 0.5 eV on average, and was about as often too wide as too narrow.", "r²SCAN+U can choose the wrong magnetic order, or give one to a crystal that really has none.", "With a U, an order of the d orbitals can distort a crystal far more than it really does."], "caution": "Some of these results are doubtful; see the notes after them.", "values": {"conductivity_W_per_m_K": null}, "structure": {"cell": {"a": 9.983, "b": 5.801, "c": 7.087, "beta": 90.79}, "sites": [["Ba", "2a", 0, 0, 0], ["Fe", "2c", 0, 0, 0.5], ["Mo", "4i", 0.335, 0, 0.2441], ["O", "4i", 0.1667, 0, 0.3184], ["O", "4i", 0.3312, 0, 0.9972], ["O", "8j", 0.0792, 0.2464, 0.6833]], "relaxed_in": "r²SCAN+U (U = 2.5 eV on Fe and 2.7 eV on Mo)", "starting_structure": "a calculated one from the Alexandria database"}, "ground_state": {"method": "r²SCAN+U", "program": "our DFT code", "energy_above_hull_meV_per_atom": 39, "magnetic_order": "ferromagnetic", "kind_of_order_is_decided_in_this_method": false}, "notes_on_the_results": {"notes": ["No conductivity was calculated, since the Boltzmann equation needs every phonon to be real.", "There are imaginary modes at 5 of the 6 wavevectors that were calculated. The lowest calculated mode is 82i cm⁻¹ at q = (0, 0, 1/2). It has 70% of its kinetic energy on O and 30% on Mo. O moves furthest. So the crystal would distort at 0 K, unless zero-point motion prevents it. Heat can make such a structure stable, which harmonic phonons can't show.", "Its d or f orbitals are ordered, and how its modes split depends on which of their states the search found.", "The remaining notes are on the crystal's structure and ground state.", "The crystal's relaxation began in space group P-3m1 with 12 atoms in the primitive cell, and didn't keep that symmetry.", "The magnetic order is undecided, since the lowest states are too close to rank with confidence.", "The gap depends on the order: in r²SCAN+U and on the same k-points, another state, with opposed spins and no net moment, has a gap that is 0.16 eV wider."]}, "run_times": {"this_property": ["Our DFT code, r²SCAN+U single point, 101 runs (spin-polarised): from 20 s (12 atoms, 128 k-points) to 3.4 min (24 atoms, 64 k-points) on 16 vCPUs, summing to 2.5 h.", "Our DFT code, PBEsol+U single point, 4 runs (12 atoms, spin-polarised): from 7 s (36 k-points, light settings) to 9 s (48 k-points) on 4 vCPUs (Intel Xeon), summing to 31 s.", "Our DFT code, PBEsol+U search for the lowest filling of the orbitals, 2 runs (12 atoms, 18 k-points, spin-polarised, light settings): 7 to 59 s each on 4 vCPUs (Intel Xeon).", "Our DFT code, PBEsol+U relaxation, 2 runs (12 atoms, spin-polarised): 19 s (48 k-points, 9 steps) and 21 s (192 k-points, 2 steps) on 16 vCPUs (Intel Xeon).", "Our DFT code, PBEsol+U single point with band energies, 2 runs (12 atoms, 192 k-points, spin-polarised): 11 s (bands at 21 k-points) and 27 s (bands at 108 k-points) on 16 vCPUs.", "Our DFT code, PBEsol+U DFPT permittivity and Born charges with their ground state (12 atoms, 72 k-points, further k-points of its own for the field's response, spin-polarised): 1.8 min on 16 vCPUs (Intel Xeon).", "phonopy, phonon spectrum and thermal properties from given force constants (12 atoms): 4 s on 4 vCPUs (AMD EPYC).", "phonopy, phonon density of states from given force constants (12 atoms): 3 s on 4 vCPUs (AMD EPYC).", "Together these used 40 vCPU-hours."]}}